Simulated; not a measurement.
{"formula": "Mo2RhPt", "space_group": "Pmm2", "property": "plasma frequency and Fermi velocity", "method": {"name": "r²SCAN", "program": "The DFT code and BoltzTraP2 26.3.1", "known_error": "In our tests on 28 metals, its plasma frequencies missed the measured ones by 13% in the median and were mostly too high, most of all in the magnets Fe and FeSn, at 1.7 and 2.6 times the measured."}, "notes": ["BoltzTraP2 interpolated the bands from 549 irreducible k-points. The sums over the Fermi surface are at 300 K, without spin–orbit coupling. The plasma frequency is Drude's, unscreened. All electrons are taken to have one mean free path λ, which isn't calculated. Correlations that make electrons heavier are left out."], "values": {"plasma_frequency_eV": 5.93, "rms_fermi_velocity_1e5_m_per_s": 6.14, "resistivity_times_mean_free_path_1e-16_ohm_m2": 8.76, "lowest_plasma_frequency_eV": 4.82, "highest_plasma_frequency_eV": 6.99, "resistivity_times_mean_free_path_along_best_axis_1e-16_ohm_m2": 6.61, "resistivity_times_mean_free_path_along_worst_axis_1e-16_ohm_m2": 12.6}, "structure": {"cell": {"a": 2.73, "b": 4.437, "c": 4.882}, "sites": [["Mo", "1a", 0, 0, 0], ["Mo", "1b", 0, 0.5, 0.3326], ["Rh", "1c", 0.5, 0, 0.4944], ["Pt", "1d", 0.5, 0.5, 0.8314]], "relaxed_in": "r²SCAN", "starting_structure": "a calculated one from the Open Quantum Materials Database"}, "ground_state": {"method": "r²SCAN", "program": "dft", "energy_above_hull_meV_per_atom": 0, "magnetic_order": "none"}, "notes_on_the_results": {"notes": ["The plasma frequency is 6.99 eV along a, 5.80 along b and 4.82 along c, with a root mean square of 5.93. On their own k-mesh, these sums have 0.53 states per eV and atom at the Fermi level.", "The resistivity times λ is 6.61 × 10⁻¹⁶ Ω m² along a, 8.94 along b and 12.6 along c, with a harmonic mean of 8.76."]}, "run_times": {"this_property": ["r²SCAN single point with band energies, 3 runs (4 atoms, 672 k-points): from 18 s (bands at 208 k-points) to 22 s (bands at 549 k-points) on 4 vCPUs (AMD EPYC), summing to 61 s.", "BoltzTraP2, band interpolation and Boltzmann transport, 2 runs (4 atoms, 7 bands): 10 s (208 irreducible k-points) and 11 s (549 irreducible k-points) on 4 vCPUs (AMD EPYC).", "Together these used 5.5 vCPU-minutes."]}}